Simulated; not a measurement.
{"formula": "NaMn3(HPO4)2(PO4)", "space_group": "C2/c", "property": "relaxed structure and formation energy", "method": {"name": "r²SCAN+U (U = 1.7 eV on Mn)", "program": "dft", "known_error": "On oxides and halides with a U in our tests, it missed measured formation enthalpies by 0.03 eV per atom and volumes by 1% on average. Its competing phases and elements may have used any of our builds. Put on one zero, their energies agreed within 0.13 meV per atom in nine of ten, but about one magnetic run in fifty ended in another state."}, "notes": ["A learned potential took the relaxation's first steps, and DFT finished it. No distortion of lower symmetry was looked for, except any that an order of spins or orbitals brings, so the crystal may be unstable against one.", "The hull is built from a list of measured and predicted phases of these elements, in the same method. Most of those were relaxed by a learned potential and then loosely by DFT, which in a few left the potential's cell as it was.", "The energies of the metals with a U, and of O₂, F₂ and Cl₂, each have a shift that is fitted to measured formation enthalpies.", "A label such as Mn1 counts that element's sites, in the structure's order.", "The formation energy is relative to bcc Na, Mn's fitted energy, H₂ molecules, black P (measured enthalpies usually start from red P or else from white P, which lies higher) and O₂'s fitted energy.", "Our list of phases has no other structure of this formula, so none was compared.", "In our tests on oxides of divalent Mn or Ni, the gap in r²SCAN with a U was mostly too narrow, by up to 1.8 eV.", "r²SCAN+U can choose the wrong magnetic order, or give one to a crystal that really has none."], "caution": "Some of these results are doubtful; see the notes after them.", "structure": {"cell": {"a": 12.191, "b": 12.395, "c": 6.662, "beta": 114.63}, "sites": [["Na", "4e", 0, 0.0498, 0.25], ["Mn", "4e", 0, 0.7189, 0.25], ["Mn", "8f", 0.2145, 0.1618, 0.6337], ["H", "8f", 0.1242, 0.4921, 0.812], ["P", "4e", 0, 0.3192, 0.25], ["P", "8f", 0.2121, 0.1093, 0.1099], ["O", "8f", 0.0374, 0.2466, 0.4581], ["O", "8f", 0.1048, 0.3924, 0.2621], ["O", "8f", 0.1492, 0.0012, 0.0918], ["O", "8f", 0.1502, 0.4119, 0.8475], ["O", "8f", 0.1539, 0.1726, 0.8933], ["O", "8f", 0.212, 0.1751, 0.3026]], "relaxed_in": "r²SCAN+U (U = 1.7 eV on Mn)", "before_relaxation": {"source": "a calculated one from the Materials Project", "space_group": "C2/c", "cell": {"a": 12.296, "b": 12.539, "c": 6.748, "beta": 114.62}, "sites": [["Na", "4e", 0, 0.0231, 0.25], ["Mn", "4e", 0, 0.7169, 0.25], ["Mn", "8f", 0.2119, 0.1614, 0.628], ["H", "8f", 0.1238, 0.4945, 0.8115], ["P", "4e", 0, 0.3214, 0.25], ["P", "8f", 0.2133, 0.1099, 0.1114], ["O", "8f", 0.0364, 0.2497, 0.4577], ["O", "8f", 0.1056, 0.3947, 0.265], ["O", "8f", 0.1502, 0.0021, 0.0973], ["O", "8f", 0.1497, 0.4124, 0.847], ["O", "8f", 0.153, 0.1702, 0.8921], ["O", "8f", 0.2134, 0.1771, 0.3012]]}}, "values": {"formation_energy_eV_per_atom": -2.282, "energy_above_hull_meV_per_atom": 0, "band_gap_eV": 3.87, "gap_is_direct": false, "least_direct_gap_eV": 3.91, "density_g_per_cm3": 3.45, "volume_Å3_per_atom": 10.89, "magnetic_order": "antiferromagnetic", "kind_of_order_is_decided_in_this_method": false, "net_moment_μB_per_formula_unit": 0.0, "dimensions_of_bonding": 3, "is_polar": false, "nearest_neighbours_Å": {"H–O": 1.04, "P–O": 1.52, "Mn–O": 2.12, "Na–O": 2.33}, "neighbours": {"Na": "8 O at 2.33 to 2.91 Å [2 more O at 3.25 Å]", "Mn1": "6 O (2 at 2.18, 2 at 2.22 and 2 at 2.33 Å) [MnO₆ octahedron, angles 79 to 108°]", "Mn2": "6 O at 2.12 to 2.24 Å [MnO₆ octahedron, angles 79 to 114°]", "H": "1 O at 1.04 Å, facing 1 O at 1.47 Å (O–H···O 172°)", "P1 and P2": "4 O at 1.52 to 1.60 Å", "O1 and O6": "1 P at 1.52 to 1.55 Å, 2 Mn at 2.18 to 2.24 Å and 1 Na at 2.75 to 2.91 Å", "O2": "1 H at 1.47 Å (bonded to another atom), 1 P at 1.54 Å and 1 Mn at 2.12 Å (P–O–Mn 124°)", "O3": "1 P at 1.52 Å, 1 Mn at 2.15 Å and 2 Na at 2.33 and 2.53 Å", "O4": "1 H at 1.04 Å, 1 P at 1.60 Å and 1 Mn at 2.33 Å (P–O–Mn 125°)", "O5": "1 P at 1.53 Å and 2 Mn at 2.15 and 2.18 Å"}, "shortest_distances_of_other_pairs_Å": {"Na–Mn": 3.12, "Mn–Mn": 3.16, "Na–P": 3.18, "Na–Na": 3.55}, "lowest_mixture_of_other_formulas": [{"formula": "Mn2P2O7", "space_group": "C2/m", "share_of_atoms": 0.349, "formation_energy_eV_per_atom": -2.459}, {"formula": "Mn5(HPO4)2(PO4)2·4H2O", "space_group": "C2/c", "share_of_atoms": 0.309, "formation_energy_eV_per_atom": -1.94, "structure_is_from": "the Materials Project"}, {"formula": "NaMnPO4", "space_group": "Pnma", "share_of_atoms": 0.278, "formation_energy_eV_per_atom": -2.485, "structure_is_from": "the Materials Project"}, {"formula": "NaH2PO4", "space_group": "P2_1/c", "share_of_atoms": 0.064, "formation_energy_eV_per_atom": -1.996, "structure_is_from": "the Materials Project"}], "energy_above_that_mixture_meV_per_atom": -6}, "notes_on_the_results": {"notes": ["Through its 8 O, Na shares faces with 2 Mn, edges with 2 Na and 3 P, and corners with 6 Mn and 2 P. Through its 6 O, Mn1 shares edges with 2 Mn, and corners with 2 Na and 6 P. Through its 6 O, Mn2 shares a face with 1 Na, edges with 2 Mn, and corners with 2 Na and 6 P. Through its 4 O, P1 shares an edge with 1 Na, and corners with 6 Mn. Through its 4 O, P2 shares an edge with 1 Na, and corners with 1 Na and 6 Mn.", "The relaxed crystal is itself among the listed phases, one from the Materials Project, and the Materials Project or the COD lists a sample in its space group.", "The magnetic order is undecided, since the lowest states are too close to rank with confidence.", "The gap depends on the order: in r²SCAN+U and on the same k-points, another state, with a net moment of 5.0 μB per formula unit, has a gap that is 0.06 eV wider.", "Occupations of the d shells' natural orbitals, out of 1 for each spin, with U = 1.7 eV on Mn: Mn1, majority 1.00 × 3, 0.99 × 2 and minority 0.08, 0.06, 0.02 × 3; Mn2, majority 1.00 × 3, 0.99 × 2 and minority 0.08 × 2, 0.03, 0.02 × 2.", "The band gap is indirect, from the zone-boundary point k = (0, 0, 0.5) to Γ. The least direct gap lies at Γ. Here k is in the reciprocal axes of the conventional cell."]}, "run_times": {"relaxation_and_ground_state": ["The learned potential PET-OMat, first guess at the structure, which DFT may not use (42 atoms): 12 s on 4 vCPUs (Intel Xeon).", "r²SCAN+U single point, 22 runs (spin-polarised): from 9 s (42 atoms, 24 k-points, light settings) to 54 s (42 atoms, 90 k-points) on 16 vCPUs (AMD EPYC), summing to 7.5 min.", "r²SCAN+U relaxation (42 atoms, 24 k-points, spin-polarised, 8 steps): 31 s on 16 vCPUs (AMD EPYC).", "r²SCAN+U single point with band energies, 2 runs (42 atoms, 90 k-points, spin-polarised): 79 s (bands at 20 k-points) and 1.8 min (bands at 68 k-points) on 16 vCPUs (AMD EPYC).", "Together these used 3.0 vCPU-hours."]}}